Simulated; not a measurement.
{"formula": "Zr3FeAl3Sn2", "space_group": "P-62m", "property": "magnetocrystalline anisotropy and orbital moments", "method": {"name": "r²SCAN with spin–orbit coupling, in the projected form, by second variation, summed by tetrahedra", "program": "dft", "known_error": "On 20 ferromagnetic metals in our tests, given their measured structures and orders, it had the measured easy direction for 16 and the anisotropy constant within a factor of two for 10, but another order can reverse its sign. r²SCAN has no unique form for spins that can tilt. On 60 random magnets with small cells, in the DFT code but with smearing, older PAW data and coarser k-meshes, the spin–orbit part in its multicollinear form, which we trust less, differed from the projected form's by a median of 21%, and had the other sign for 6. In the projected form, second variation came within 10% of self-consistent runs for 56 of the 58 of those that had both."}, "notes": ["The anisotropy is for 0 K, and includes the dipolar energy. We haven't tested the orbital moments against measurements.", "The remaining notes are on the crystal's structure and ground state.", "r²SCAN puts the magnetic metals Cr, Fe and Co too low in energy beside many of their compounds, so one that has been made can seem unstable, most of all where that element is among its competing phases.", "r²SCAN can give a metal moments that are too large, or that the real one lacks, and can choose the wrong order."], "values": {"anisotropy_constant_MJ_per_m3": 0.048, "anisotropy_energy_meV_per_magnetic_atom": 0.052, "easy_axis": "c", "direction_is_clear_of_the_k_point_error": true, "orbital_moments_μB": {"spins along c": {"Zr": -0.004, "Fe": 0.036}, "spins along a": {"Zr": 0.001, "Fe": 0.045}}}, "structure": {"cell": {"a": 7.003, "c": 4.036}, "sites": [["Zr", "3f", 0.37, 0, 0], ["Fe", "1a", 0, 0, 0], ["Al", "3g", 0.7762, 0, 0.5], ["Sn", "2d", "1/3", "2/3", 0.5]], "relaxed_in": "r²SCAN", "starting_structure": "a calculated one from the Alexandria database"}, "ground_state": {"method": "r²SCAN", "program": "dft", "energy_above_hull_meV_per_atom": 94, "magnetic_order": "antiferromagnetic"}, "notes_on_the_results": {"notes": ["In the calculated order, spins are opposed in all of the Fe–Fe pairs at 4.04 Å. The real crystal's pattern can be another.", "Spin–orbit coupling is added to the collinear state by second variation. In r²SCAN the spin moments within atomic spheres are Zr ±0.11, Fe ±1.34 μB.", "The easy axis is c. Spins at right angles to it, along a, cost 0.052 meV per magnetic atom more, so K = 0.048 MJ/m³, to within about 0.018 from the k-points and how they are summed.", "In meV per magnetic atom, the energy along a less that along c is made of +0.0350 from spin–orbit coupling in second variation with smearing, +0.0156 from removing the smearing and +0.0009 from the dipolar fields between the atoms (without a sample's shape). Half the change in each element's spin–orbit energy is Zr +0.0878, Fe −0.0254, Al −0.0038, Sn −0.0173. That splits what two elements cause together equally between them, and would add up to the first part if second order were exact.", "Orbital moments are means over a site's atoms, projected on orthogonalised (Löwdin) atomic orbitals, in second variation, and positive where parallel to the atom's spin.", "The dipolar part is summed over the spin density of the run without spin–orbit coupling. It leaves out each atom's field on itself, taking an atom to be all the points that lie nearest to it.", "In its projected form, r²SCAN sees the spin density only along the direction that is being tested, so a tilt of the spins away from that direction has no exchange field.", "The finest k-mesh has 1,080 points. The directions' energies are summed on it by tetrahedra, which have no smearing but converge more slowly with the k-mesh. The density, the spin and orbital moments and the elements' shares have a Gaussian smearing of 0.1 eV. The PAW data and the cutoff, of 561 eV, are the defaults of the DFT code."]}, "run_times": {"this_property": ["r²SCAN single point (18 atoms, 135 k-points, spin-polarised): 72 s on 4 vCPUs (Intel Xeon).", "NumPy and SciPy, dipolar sum over the spin density: 17 s on 4 vCPUs (Intel Xeon).", "r²SCAN single point with force-theorem magnetic anisotropy, continued from the converged state (18 atoms, 135 k-points, 1,080-point k-mesh for the non-self-consistent bands, spin-polarised): 15 min on 4 vCPUs (Intel Xeon).", "Together these used 65 vCPU-minutes."]}}